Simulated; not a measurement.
{"formula": "SrAgW2O8", "space_group": "P-1", "property": "altermagnetism and spin splitting", "method": {"name": "r²SCAN", "program": "dft", "known_error": "Its classing of a given order agreed with a second analysis for all 137 antiferromagnets in our tests, so it is as sure as the calculated order and structure."}, "notes": ["In the calculated order, spins are opposed in all of the Ag–Ag pairs at 4.99 Å and in none at 6.24 Å. The real crystal's pattern can be another.", "The values leave out spin–orbit coupling.", "The remaining notes are on the crystal's structure and ground state.", "r²SCAN can choose the wrong magnetic order, or give one to a crystal that really has none."], "caution": "The crystal's structure or ground state is in some doubt; see the notes after the results.", "structure": {"cell": {"a": 4.992, "b": 6.269, "c": 6.239, "alpha": 68.28, "beta": 89.06, "gamma": 69.02}, "sites": [["Ag", "1a", 0, 0, 0], ["Sr", "1f", 0.5, 0, 0.5], ["W", "2i", 0.2526, 0.4841, 0.831], ["O", "2i", 0.1312, 0.3187, 0.1751], ["O", "2i", 0.2343, 0.2253, 0.7769], ["O", "2i", 0.2946, 0.6813, 0.5599], ["O", "2i", 0.3541, 0.6919, -0.0003]], "relaxed_in": "r²SCAN", "starting_structure": "a calculated one from the Alexandria database"}, "values": {"is_altermagnet": false, "largest_spin_moment_within_a_sphere_μB": 0.39}, "ground_state": {"method": "r²SCAN", "program": "dft", "energy_above_hull_meV_per_atom": 41, "magnetic_order": "antiferromagnetic"}, "notes_on_the_results": {"notes": ["It isn't an altermagnet, since a translation takes one spin's atoms to the other's, which makes the two spins' bands the same at every k-point. None of the orders that were searched is one.", "The remaining notes are on the crystal's structure and ground state.", "Without a U, the gap in r²SCAN of a compound with moments on an open d shell can be several times too narrow."]}}